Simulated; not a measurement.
{"formula": "Fe5Ga3Si2", "space_group": "Cmcm", "property": "magnetocrystalline anisotropy and orbital moments", "method": {"name": "r²SCAN with spin–orbit coupling, in the projected form, by second variation, summed by tetrahedra, without the spins' canting", "program": "dft", "known_error": "On 20 ferromagnetic metals in our tests, given their measured structures and orders, it had the measured easy direction for 16 and the anisotropy constant within a factor of two for 10, but another order can reverse its sign. r²SCAN has no unique form for spins that can tilt. On 60 random magnets with small cells, in the DFT code but with smearing, older PAW data and coarser k-meshes, the spin–orbit part in its multicollinear form, which we trust less, differed from the projected form's by a median of 21%, and had the other sign for 6."}, "notes": ["In the calculated order, spins are parallel out to 2.54 Å, and opposed in all of the Fe3–Fe3 pairs at 3.32 Å and in none of the Fe2–Fe3 pairs at 3.46 Å. An element's sites are numbered as they come in the structure. The real crystal's pattern can be another.", "The anisotropy is for 0 K, and includes the dipolar energy. We haven't tested the orbital moments against measurements.", "The remaining notes are on the crystal's structure and ground state.", "r²SCAN puts the magnetic metals Cr, Fe and Co too low in energy beside many of their compounds, so one that has been made can seem unstable, most of all where that element is among its competing phases.", "r²SCAN can give a metal moments that are too large, or that the real one lacks, and can choose the wrong order."], "values": {"anisotropy_constant_MJ_per_m3": 0.16, "anisotropy_energy_meV_per_magnetic_atom": 0.026, "easy_axis": "a", "hard_axis": "b", "direction_is_clear_of_the_k_point_error": true, "orbital_moments_μB": {"spins along a": {"Fe1": 0.054, "Fe2": 0.05, "Fe3": 0.055, "Si1": -0.001, "Si2": -0.001}, "spins along c": {"Fe1": 0.039, "Fe2": 0.05, "Fe3": 0.049, "Si1": -0.003, "Si2": -0.003}}}, "structure": {"cell": {"a": 3.947, "b": 11.733, "c": 11.377}, "sites": [["Fe", "4c", 0, 0.3409, 0.25], ["Fe", "8f", 0, 0.1536, 0.1419], ["Fe", "8f", 0, 0.4695, 0.6425], ["Ga", "4a", 0, 0, 0], ["Ga", "8f", 0, 0.3299, 0.0232], ["Si", "4c", 0, 0.7215, 0.25], ["Si", "4c", 0, 0.9591, 0.25]], "relaxed_in": "r²SCAN", "starting_structure": "a guess, made by putting other elements into a known structure and scaling its cell"}, "ground_state": {"method": "r²SCAN", "program": "dft", "energy_above_hull_meV_per_atom": 54, "magnetic_order": "antiferromagnetic"}, "notes_on_the_results": {"notes": ["Spin–orbit coupling is added to the collinear state by second variation. In r²SCAN the spin moments within atomic spheres are Fe1 ±2.28, Fe2 ±2.35, Fe3 ±2.45, Si1 ±0.10, Si2 ±0.08 μB.", "The easiest direction is a. Spins along c cost 0.0257 meV per magnetic atom more, and along b, the hardest, 0.0275. The barrier between the first two is K = 0.156 MJ/m³, to within about 0.003 from the k-points and how they are summed.", "In meV per magnetic atom, the energy along c less that along a is made of −0.037 from spin–orbit coupling in second variation with smearing, −0.001 from removing the smearing and +0.064 from the dipolar fields between the atoms (without a sample's shape). Half the change in each element's spin–orbit energy is Fe −0.028, Ga −0.009, Si −0.002. That splits what two elements cause together equally between them, and would add up to the first part if second order were exact.", "Orbital moments are means over a site's atoms, projected on orthogonalised (Löwdin) atomic orbitals, in second variation, and positive where parallel to the atom's spin.", "The dipolar part is summed over the spin density of the run without spin–orbit coupling. It leaves out each atom's field on itself, taking an atom to be all the points that lie nearest to it.", "In its projected form, r²SCAN sees the spin density only along the direction that is being tested, so a tilt of the spins away from that direction has no exchange field. Symmetry lets the spins cant when they lie along some of these directions. The projected form leaves out the energy of that canting, which can exceed the whole anisotropy, and reverse its sign.", "The finest k-mesh has 1,536 points. The directions' energies are summed on it by tetrahedra, which have no smearing but converge more slowly with the k-mesh. The density, the spin and orbital moments and the elements' shares have a Gaussian smearing of 0.1 eV. The PAW data and the cutoff, of 561 eV, are the defaults of the DFT code."]}, "run_times": {"this_property": ["r²SCAN single point (20 atoms, 192 k-points, spin-polarised): 62 s on 8 vCPUs (Intel Xeon).", "NumPy and SciPy, dipolar sum over the spin density: 11 s on 8 vCPUs (Intel Xeon).", "r²SCAN single point with force-theorem magnetic anisotropy, continued from the converged state, 2 runs (20 atoms, 192 k-points, spin-polarised): 3.3 min and 14 min (1,536-point k-mesh for the non-self-consistent bands) on 8 vCPUs (Intel Xeon).", "Together these used 2.4 vCPU-hours."]}}